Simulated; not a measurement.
{"formula": "Mg2NiIn3", "space_group": "Cmcm", "property": "electric field gradients and quadrupole couplings", "method": {"name": "r²SCAN", "program": "our DFT code", "known_error": "In our tests on 74 crystals, 83 quadrupole couplings of various elements lay typically 10% from the measured ones, and within 25% four times in five, though small ones can be far off."}, "notes": ["The gradients are for atoms at rest. Vzz is the tensor's principal value of largest size. A coupling is the size of eQVzz/h, for the isotope's tabulated quadrupole moment Q (Stone, IAEA, INDC(NDS)-0833, 2021). A site's number counts its element's sites in the structure's order.", "Spin–orbit coupling is left out, which can move the gradients at and beside In. In our tests it moved some heavy elements' by next to nothing, and Bi's in Bi₂Se₃ by over half.", "The gradient at Ni is less sure than the known error says. In our repeats of gradients over 0.3 × 10²¹ V/m² that passed our other checks, our DFT code's and VASP's sizes differed by over a quarter at 17 of 48 sites of Ni and 12 of 44 of Ir, against 4% of all others."], "caution": "Some of these results are doubtful; see the notes after them.", "structure": {"cell": {"a": 12.17, "b": 7.245, "c": 5.852}, "sites": [["Mg", "8e", 0.1702, 0, 0], ["Ni", "4c", 0, 0.0972, 0.25], ["In", "4c", 0, 0.7482, 0.25], ["In", "8g", 0.1261, 0.3862, 0.25]], "relaxed_in": "r²SCAN", "starting_structure": "a calculated one from the Alexandria database"}, "values": {"sites": {"Mg": {"Vzz_1e21_V_per_m2": 1.98, "asymmetry": 0.11, "isotope": "25Mg", "quadrupole_coupling_size_MHz": 9.52, "highest_NQR_line_MHz": 2.85}, "Ni": {"Vzz_1e21_V_per_m2": 1.24, "asymmetry": 0.58, "isotope": "61Ni", "quadrupole_coupling_size_MHz": 4.88, "highest_NQR_line_MHz": 2.57}, "In1": {"Vzz_1e21_V_per_m2": -21.3, "asymmetry": 0.16, "Vzz_axis": "along b (towards a neighbouring Ni)", "isotope": "115In", "quadrupole_coupling_size_MHz": 397, "highest_NQR_line_MHz": 66.0}, "In2": {"Vzz_1e21_V_per_m2": -15.5, "asymmetry": 0.65, "Vzz_axis": "towards a neighbouring Ni", "isotope": "115In", "quadrupole_coupling_size_MHz": 290, "highest_NQR_line_MHz": 46.6}}}, "ground_state": {"method": "r²SCAN", "program": "our DFT code", "energy_above_hull_meV_per_atom": 50, "magnetic_order": "none"}, "notes_on_the_results": {"notes": ["By Löwdin's projections, In1's p orbital along the axis of Vzz holds 0.93 electrons, and the two across it 0.71 each on average; In2's p orbital along the axis of Vzz holds 0.98 electrons, and the two across it 0.75 each on average. These counts move charge from anions to cations, so they compare only between sites with like neighbours, and to about 0.03 electron. In our tests such counts followed large changes of a gradient, but not always those of about 10%.", "At Mg and Ni, a coarser mesh of k-points may change the gradient by up to a quarter, or by 0.04 × 10²¹ V/m² where it is small."]}, "run_times": {"this_property": ["Our DFT code, r²SCAN single point with electric field gradients, 2 runs (12 atoms): 11 s (360 k-points) and 21 s (756 k-points) on 16 vCPUs (AMD EPYC).", "Our DFT code, r²SCAN single point (12 atoms, 360 k-points): 17 s on 16 vCPUs (AMD EPYC).", "Together these used 13 vCPU-minutes."]}}